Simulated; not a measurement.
{"formula": "CsCr(CO3)2", "space_group": "R-3", "property": "magnetic ground state among collinear orders", "method": {"name": "r²SCAN+U (U = 1 eV on Cr)", "program": "dft", "known_error": "On oxides and halides with a U in our tests, it told rightly whether a magnet has a net moment or is an antiferromagnet in 158 of 184, missed measured ordered moments by 0.3 μB on average, and gave an order to 10 of 11 that really have none. Its competing phases and elements may have used any of our builds. Put on one zero, their energies agreed within 0.13 meV per atom in nine of ten, but about one magnetic run in fifty ended in another state."}, "notes": ["The moments are spins alone, and a site's is that within a sphere whose radius is about 0.4 of its atom's shortest bond.", "In our tests on oxides, the gap in r²SCAN with a U missed measured ones by 0.5 eV on average, and was about as often too wide as too narrow."], "caution": "Some of these results are doubtful; see the notes after them.", "structure": {"cell": {"a": 4.803, "c": 20.67}, "sites": [["Cs", "3a", 0, 0, 0], ["Cr", "3b", 0, 0, 0.5], ["C", "6c", 0, 0, 0.2193], ["O", "18f", 0.0442, 0.4286, 0.8882]], "relaxed_in": "r²SCAN+U (U = 1 eV on Cr)", "starting_structure": "a calculated one, made by putting other elements into a structure from the Materials Project or the Crystallography Open Database and relaxing it with the learned potential PET-OMat"}, "values": {"magnetic_order": "ferromagnetic", "kind_of_order_is_decided_in_this_method": false, "net_moment_μB_per_formula_unit": 3.0, "magnetisation_T": 0.25, "site_moments_μB": {"Cr": 2.47}, "list_of_orders": [{"order": "spins opposed in none of the Cr–Cr pairs at 4.80 Å and all at 7.43 Å", "energy_meV_per_magnetic_atom": 0.0}, {"order": "spins opposed in none of the Cr–Cr pairs at 4.80 Å and half at 7.43 Å", "energy_meV_per_magnetic_atom": 0.0}, {"order": "parallel spins", "energy_meV_per_magnetic_atom": 0}, {"order": "spins opposed in 1/3 of the Cr–Cr pairs at 4.80 Å and 5/6 at 7.43 Å", "energy_meV_per_magnetic_atom": 2.6}]}, "ground_state": {"method": "r²SCAN+U", "program": "dft", "energy_above_hull_meV_per_atom": 0}, "notes_on_the_results": {"notes": ["By their coarse meshes of k-points, the list's energies can be several meV off.", "The magnetic order is undecided, since the lowest states are too close to rank with confidence. One of them has opposed spins and no net moment, and the values are for another.", "This is the lowest state found from seven collinear starts. The list's distances and energies, per Cr, are from rougher runs with fewer k-points, on the structure relaxed from parallel spins. With the full k-points, and relaxed only where that promised a gain, the best other state lies within 0.1 meV per Cr of it. In the rougher runs, an opposed order at +2.6 meV per Cr has a gap in r²SCAN+U that is 0.10 eV wider than parallel spins'. The list leaves out further states, from +5.2 up."]}}